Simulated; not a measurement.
{"formula": "PtO2", "space_group": "Pnnm", "property": "surface energy and band edges", "of": {"face": "(1 1 0)", "termination": "O, with O at 0.91 Å and 2 Pt at 1.21 Å beneath it as cut"}, "method": {"name": "r²SCAN on a slab, with HSE06 for the band edges that are marked so", "program": "dft", "known_error": "In our tests on ten faces, ionisation energies were on average 0.4 eV off in HSE06 and 0.8 in r²SCAN, and up to 1.1 and 1.7 too low (MgO), and seven faces' affinities 0.3 and 0.4 eV off on average, and up to 0.9 and 1.2; the surface energy is untested."}, "notes": ["The band edges given are the crystal's own.", "The surface stress is rough: in our test on one face of a metal, it went from 0.8 to 1.9 N/m with the mesh and the thickness.", "The cut breaks 9.9 Pt–O (2.00 Å) bonds per nm², for the two new faces together.", "The slab is bare and stoichiometric. A learned potential (PET-OMat) chose its cut and starting positions, from which r²SCAN relaxed it, with its middle held. A reconstruction may have been missed.", "The values leave out spin–orbit coupling.", "The remaining notes are on the crystal's structure and ground state.", "The measured crystal that matches it was made under high pressure, and may be only metastable at normal pressure."], "caution": "Some of these results are doubtful; see the notes after them.", "structure": {"cell": {"a": 4.53, "b": 4.51, "c": 3.147}, "sites": [["Pt", "2a", 0, 0, 0], ["O", "4g", 0.2621, 0.3578, 0]], "relaxed_in": "r²SCAN", "starting_structure": "a measured one from the Crystallography Open Database", "slab": {"atoms": 42, "thickness_A": 22.4, "surface_cell": {"a": 3.15, "b": 6.39, "gamma": 90.0}}}, "values": {"surface_energy_J_per_m2": 1.48, "ionisation_energy_eV": 7.49, "electron_affinity_eV": 6.66, "ionisation_energy_hse06_eV": 8.54, "electron_affinity_hse06_eV": 6.49, "work_function_eV": 7.03, "gap_at_face_eV": 0.0, "tensile_surface_stress_averaged_over_directions_N_per_m": 1.7, "outer_atoms_move_out_from_slab_middle_A": {"O": 0.06}}, "ground_state": {"method": "r²SCAN", "program": "dft", "energy_above_hull_meV_per_atom": 0, "magnetic_order": "none"}, "notes_on_the_results": {"notes": ["The face has states of its own at the Fermi level. Moments or a larger reconstruction could open a gap and lower the energy.", "HSE06 was run on a mesh that is coarse for a slab with no gap, so its band edges are less sure.", "The remaining notes are on the crystal's structure and ground state.", "In our tests on compounds of Rh, Ir, Pd, Pt or Au with oxygen or a halogen, so narrow a gap in r²SCAN was typically 45 to 65% narrower than HSE06's, which may itself be too wide."]}, "run_times": {"this_property": ["The learned potential PET-OMat, first guess at the structure, which DFT may not use (6 atoms): 8 s on 4 vCPUs (AMD EPYC).", "The learned potential PET-OMat, screening and relaxations of candidate slabs, 3 runs (at most 128 atoms): from 46 s (1 face) to 2.5 min (13 faces) on 16 vCPUs, summing to 4.0 min.", "r²SCAN relaxation in a fixed cell, 7 runs (cell with vacuum): from 11 s (18 atoms, 35 k-points, 6 steps) to 46 s (42 atoms, 72 k-points, 4 steps) on 16 vCPUs (AMD EPYC), summing to 2.8 min.", "r²SCAN single point, 5 runs: from 10 s (6 atoms, 3,402 k-points) to 61 s (42 atoms, 162 k-points, cell with vacuum) on 16 vCPUs (AMD EPYC), summing to 2.3 min.", "r²SCAN single point, 7 runs: from 8 s (6 atoms, 504 k-points) to 31 s (18 atoms, 63 k-points, cell with vacuum) on 4 vCPUs (AMD EPYC), summing to 2.4 min.", "HSE06 single point with band energies (6 atoms, 250 k-points, bands at 10 k-points): 14 s on 16 vCPUs (AMD EPYC).", "r²SCAN single point with band energies, 2 runs (6 atoms, bands at 1 k-point): 6 s (250 k-points) and 7 s (441 k-points) on 4 vCPUs (AMD EPYC).", "r²SCAN single point with band energies, 2 runs (30 atoms, 63 k-points, bands at 37 k-points, cell with vacuum): 37 to 38 s each on 16 vCPUs (AMD EPYC).", "HSE06 single point, 3 runs (cell with vacuum): from 2.1 min (18 atoms, 24 k-points) to 6.8 min (30 atoms, 28 k-points) on 16 vCPUs (AMD EPYC), summing to 13 min.", "Together these used 6.4 vCPU-hours.", "These runs were for 3 cuts of its faces together."]}}